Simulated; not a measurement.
{"formula": "Hf3RuCu2", "space_group": "P4/mmm", "property": "altermagnetism and spin splitting", "method": {"name": "r²SCAN", "program": "dft", "known_error": "Its classing of a given order agreed with a second analysis for all 137 antiferromagnets in our tests, so it is as sure as the calculated order and structure."}, "notes": ["The values leave out spin–orbit coupling.", "The remaining notes are on the crystal's structure and ground state.", "r²SCAN can give a metal moments that are too large, or that the real one lacks, and can choose the wrong order."], "values": {"is_altermagnet": false, "largest_spin_moment_within_a_sphere_μB": 0.29}, "structure": {"cell": {"a": 3.231, "c": 9.647}, "sites": [["Hf", "1a", 0, 0, 0], ["Hf", "2g", 0, 0, 0.3332], ["Ru", "1d", 0.5, 0.5, 0.5], ["Cu", "2h", 0.5, 0.5, 0.1688]], "relaxed_in": "r²SCAN", "starting_structure": "a calculated one from the Alexandria database"}, "ground_state": {"method": "r²SCAN", "program": "dft", "energy_above_hull_meV_per_atom": 62, "magnetic_order": "antiferromagnetic"}, "notes_on_the_results": {"notes": ["In the calculated order, spins are parallel out to 9.14 Å, and opposed in all of the Hf1–Hf1 pairs at 9.65 Å and in none at 9.69 Å. An element's sites are numbered as they come in the structure. The real crystal's pattern can be another.", "It isn't an altermagnet, since a translation takes one spin's atoms to the other's, which makes the two spins' bands the same at every k-point. None of the orders that were searched is one."]}}